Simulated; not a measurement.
{"formula": "HoFeC2", "space_group": "Amm2", "property": "vacancy", "of": {"defect": "C vacancy", "charge": 0}, "method": {"name": "r²SCAN supercell, relaxed in a fixed cell", "program": "our DFT code", "known_error": "In 25 pure metals the vacancy's energy was 0.3 eV from the measured one on average and up to 1.1 eV off; no alloy or metallic compound was checked, and of magnetic compounds only two oxides, whose O vacancies were 0.3 and 0.9 eV too high."}, "notes": ["It is in an antiferromagnetic supercell of 64 atoms that repeats every 9.4 Å.", "The 4f electrons of Ho are held in the core, so their moments are left out, and their number can't change beside a vacancy.", "In the compound the chemical potential of C is at most its element's, and wherever it is lower, the vacancy costs less by as much.", "The remaining notes are on the crystal's structure and ground state.", "Ho is calculated as trivalent, with its 4f electrons held in the core, so their moment and levels are left out. Its PAW file is pslibrary's, regenerated with an added f projector that was set by agreement with VASP.", "r²SCAN puts the magnetic metals Cr, Fe and Co too low in energy beside many of their compounds, so one that has been made can seem unstable, most of all where that element is among its competing phases.", "r²SCAN can give a metal moments that are too large, or that the real one lacks, and can choose the wrong order."], "caution": "The crystal's structure or ground state is in some doubt; see the notes after the results.", "values": {"formation_energy_with_its_atom_put_in_its_element_eV": 1.21, "the_same_with_no_atom_moved_eV": 1.57, "element_as": "graphite (space group P6_3/mmc)", "change_of_net_moment_without_4f_moments_muB": 0.7}, "structure": {"cell": {"a": 3.629, "b": 4.509, "c": 5.913}, "sites": [["Ho", "2a", 0, 0, 0], ["Fe", "2b", 0.5, 0, 0.4083], ["C", "4e", 0.5, 0.1574, 0.7144]], "relaxed_in": "r²SCAN", "starting_structure": "a calculated one from the Materials Project"}, "ground_state": {"method": "r²SCAN", "program": "our DFT code", "energy_above_hull_meV_per_atom": 25, "magnetic_order_without_4f_moments": "antiferromagnetic"}, "notes_on_the_results": {"notes": ["Relaxing moves the nearest atom, C, by 0.15 Å outwards.", "A learned potential (PET-OMat) gave DFT its first guess, and found no other low minimum by pushing the atoms around this vacancy.", "The remaining notes are on the crystal's structure and ground state.", "Against the structure on which the magnetic orders were first compared, the lowest one's relaxation strains the crystal by up to 1.6%."]}, "run_times": {"this_property": ["The learned potential PET-OMat, relaxations of a supercell with a vacancy (63 atoms, 1 defect position): 27 s on 16 vCPUs (Intel Xeon).", "Our DFT code, r²SCAN relaxation in a fixed cell, 2 runs (3×3×3 k-mesh, spin-polarised, 5 steps): 88 s (64 atoms) and 2.1 min (63 atoms) on 16 vCPUs (AMD EPYC).", "Our DFT code, r²SCAN single point, 3 runs (spin-polarised): from 20 s (8 atoms, 1,536 k-points) to 6.9 min (63 atoms, 192 k-points) on 16 vCPUs (AMD EPYC), summing to 8.2 min.", "Our DFT code, r²SCAN single point (8 atoms, 216 k-points, spin-polarised): 34 s on 4 vCPUs (Intel Xeon).", "Together these used 3.3 vCPU-hours.", "Its runs, timed or not, include those on the perfect crystal, but not any shared ones behind its element's energy."]}}